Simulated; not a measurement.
{"material": "amorphous SiO₂/largely crystalline HfO₂ with an oxide layer of 75% Po and 25% In", "family": "dipole layers between amorphous silica and largely crystalline hafnia", "design": {"dopant": "Po", "codopant": "In", "share": 25}, "added_cations_1e14_per_cm2": {"In": 1.81, "Po": 5.44}, "method": "Learned potentials made this structure. NEP89 quenched the two films, and PET-MAD relaxed them, and then, with every mass set to 25 u, melted the middle of the stack at 5000 K, held it at 3200 K for 4.5 ps, cooled it to 1400 K in 9 ps and then to 100 K, and relaxed it. r²SCAN at 500 eV (PAW, Γ point, dipole correction) then relaxed it for up to 12 steps, towards 0.12 eV/Å. Atoms tagged 0 stayed where the potentials put them, and those tagged 2 moved as one body. The undoped stacks' and crystalline oxides' values were calculated beforehand in the DFT code, with the same PAW files. A threshold shift is the vacuum step of a blank, which is the same stack with a layer of HfO₂, less this stack's.", "check_against_measurements": "This method missed its check: for six elements, differences between mean shifts were 0.32 V off, where 0.25 was allowed and predicting no change gives 0.44. That supports a large change's direction, and not its size. The other quantities are unchecked. No measured shift was compared for In. No measured shift was compared for Po.", "limits": "There is no silicon channel, gate metal or fixed charge, and the layer was put at the interface by hand. The potentials have no explicit long-range electrostatics. PET-MAD's energies favour large dipoles more than r²SCAN's do, so it probably exaggerates differences between layers. The slab's free faces can set its gap. The melt's height is fixed by an assumed volume for each oxide, which the added thickness mostly repeats.", "note": "This is one small glass. Its step scatters from glass to glass by 0.6 to 1.2 V, depending on the layer, so only the mean of many is a prediction. A state's shares are as the DFT code divides it among the atoms, and another division would give other shares.", "zero_of_the_shifts": "The blank only adds HfO₂ to HfO₂, which should shift nothing, yet its vacuum step lies 0.26 ± 0.05 V from that of the stack with no layer, for an unknown cause. So the zero of these shifts is unsure by about that much, and those from the blank were mostly more negative than the measured ones.", "threshold_shift_of_all_cells_V": {"mean": -0.716, "standard_error": 0.068, "cells": 125, "mean_from_the_stack_with_no_layer": -0.455}, "r2SCAN": {"vacuum_step_hafnia_less_silica_eV": -1.137, "slab_gap_eV": 3.188, "highest_filled_state_shares": {"Si": 0.0, "O": 0.94, "Hf": 0.04, "Po": 0.01, "In": 0.0}, "lowest_empty_state_shares": {"Si": 0.01, "O": 0.48, "Hf": 0.07, "Po": 0.44, "In": 0.0}, "threshold_shift_V": -0.236, "largest_force_left_eV_per_angstrom": 0.953, "dopants": {"In": {"effective_coordination_number": 4.78, "oxygen_bond_angstrom": 2.14, "share_of_its_oxygens_on_Si": 0.36, "share_of_its_oxygens_on_Hf": 0.55}, "Po": {"effective_coordination_number": 4.25, "oxygen_bond_angstrom": 2.121, "share_of_its_oxygens_on_Si": 0.2, "share_of_its_oxygens_on_Hf": 0.65}}, "Si_O_Si_bridges": 42, "oxygens_on_one_Si": 12, "O_O_bonds": 0}, "structure_from_the_learned_potentials": {"cell_angstrom": [10.5, 10.5, 30.0], "elements": "Si Si Si O Si O Si O O O O Si Si Si Si O O Si O Si Si O O Si O Si O O Si O O Si O Si O Si Si O Si Si Si O O O O O O O O Si O O O O Si O O O O O O O O O O O O O O O O O O Hf Hf O O O O O O O O O Hf O O O O O O O O Hf O O O Hf O Hf O O Hf O Hf Hf Hf O O O Hf O O Hf Hf O O Hf O O Hf Hf O O O Hf Hf O O Hf Hf O Hf O O O O Hf Hf O O Hf O O Po O O O O O O Po O Po In O O Po O Po O O O O Po In O", "tags": "10111100011101110101110110100110100001000111000001010100100100000101011121111211211122212221211122121122112222222211222211212111121121211212122111111111111111111111111", "positions_angstrom": [[4.54, 6.276, 10.726], [4.583, 10.281, 6.395], [4.584, 7.245, 13.731], [0.723, 2.41, 10.916], [0.774, 9.315, 11.697], [8.153, 3.941, 10.397], [7.96, 3.932, 8.781], [3.571, 0.845, 5.637], [2.392, 4.998, 7.899], [0.534, 6.497, 14.863], [5.717, 7.024, 9.881], [8.902, 7.867, 12.319], [2.43, 1.911, 6.154], [2.274, 2.004, 11.242], [4.866, 3.218, 10.638], [2.868, 0.92, 10.159], [4.439, 0.126, 7.998], [10.311, 5.232, 15.563], [9.932, 1.533, 7.653], [7.581, 3.275, 11.79], [9.899, 1.489, 11.246], [4.31, 6.809, 12.199], [4.771, 2.489, 9.176], [2.751, 10.452, 13.322], [5.844, 8.278, 13.642], [3.667, 1.329, 8.8], [5.159, 4.782, 10.689], [2.744, 3.464, 5.726], [8.448, 7.494, 6.952], [8.49, 6.859, 13.421], [2.384, 1.442, 12.751], [3.612, 7.319, 6.682], [9.806, 5.125, 20.826], [7.721, 10.218, 6.214], [0.664, 5.128, 6.033], [2.115, 6.365, 8.731], [6.062, 6.389, 8.421], [8.784, 2.196, 12.18], [2.249, 4.91, 6.274], [8.604, 1.15, 8.507], [9.87, 1.815, 6.05], [3.347, 3.202, 11.239], [0.506, 8.829, 10.184], [9.078, 7.211, 10.826], [9.361, 3.34, 5.712], [0.924, 1.578, 5.585], [7.606, 2.42, 8.322], [9.434, 7.773, 8.23], [8.337, 8.736, 5.912], [10.127, 7.541, 9.649], [4.711, 6.505, 7.56], [6.143, 2.511, 11.392], [7.852, 10.403, 7.826], [0.056, 0.233, 12.003], [9.651, 4.77, 6.456], [9.295, 4.494, 8.028], [0.659, 6.335, 9.395], [6.132, 10.405, 5.868], [3.072, 6.178, 5.626], [8.049, 9.223, 12.174], [4.128, 8.732, 6.096], [7.008, 7.414, 7.646], [8.808, 6.131, 6.122], [6.715, 4.896, 8.41], [2.352, 7.602, 7.692], [2.334, 9.399, 12.12], [8.712, 0.802, 5.47], [3.134, 6.416, 9.976], [2.51, 1.845, 7.781], [9.082, 0.893, 9.997], [5.649, 10.274, 17.857], [8.704, 5.631, 15.891], [8.61, 1.596, 24.456], [3.019, 6.846, 20.392], [8.719, 10.182, 20.242], [5.194, 6.014, 14.609], [8.073, 8.93, 18.483], [8.58, 3.347, 22.502], [7.177, 8.387, 16.138], [7.036, 6.603, 18.512], [0.926, 8.582, 24.53], [1.953, 8.515, 20.457], [1.965, 3.446, 18.545], [4.356, 3.331, 18.928], [4.735, 5.084, 22.986], [8.614, 8.588, 24.466], [8.578, 10.336, 22.51], [6.894, 3.045, 19.17], [5.855, 3.338, 22.69], [3.365, 1.589, 24.468], [8.583, 6.846, 22.5], [4.42, 1.581, 20.788], [0.61, 6.841, 22.701], [2.963, 3.272, 20.461], [7.302, 4.154, 13.05], [2.271, 6.42, 18.511], [3.366, 8.58, 24.456], [7.324, 6.838, 24.082], [4.482, 8.192, 17.311], [9.99, 5.092, 22.987], [6.846, 0.329, 19.949], [4.239, 10.45, 13.862], [7.319, 3.342, 24.082], [3.331, 6.818, 22.508], [8.507, 6.872, 20.39], [2.831, 10.246, 20.477], [9.99, 8.587, 22.999], [3.325, 10.341, 22.511], [3.326, 3.329, 22.502], [3.364, 5.075, 24.462], [9.991, 1.59, 22.994], [0.924, 1.59, 24.524], [0.921, 5.09, 24.52], [7.322, 10.34, 24.09], [5.961, 8.557, 19.205], [9.729, 8.529, 20.905], [0.603, 3.34, 22.704], [2.075, 10.336, 24.1], [6.175, 8.585, 24.514], [0.604, 10.337, 22.716], [8.552, 3.422, 20.368], [5.725, 5.036, 19.291], [6.17, 5.089, 24.512], [10.37, 3.939, 14.595], [8.611, 5.096, 24.453], [0.561, 5.15, 18.968], [5.564, 1.532, 19.081], [7.307, 5.141, 20.571], [9.867, 3.469, 18.86], [2.074, 6.832, 24.093], [0.791, 8.427, 15.023], [9.442, 1.458, 16.017], [4.734, 1.589, 22.992], [4.801, 6.865, 19.49], [6.172, 1.595, 24.515], [9.378, 1.593, 20.883], [1.776, 1.569, 20.359], [4.742, 8.584, 22.99], [8.386, 7.237, 17.201], [5.85, 10.339, 22.706], [7.146, 8.303, 20.737], [2.074, 3.336, 24.091], [5.856, 6.834, 22.691], [4.475, 4.872, 20.898], [3.885, 10.173, 16.715], [10.5, 8.33, 12.769], [9.726, 6.666, 18.682], [4.519, 9.046, 20.644], [1.954, 8.495, 16.632], [9.679, 8.873, 16.082], [3.082, 0.199, 18.495], [3.448, 3.478, 17.001], [3.234, 7.748, 14.472], [6.325, 10.134, 13.015], [7.177, 5.686, 14.325], [0.626, 4.999, 16.911], [1.915, 5.072, 20.579], [8.104, 10.23, 16.599], [4.694, 1.842, 16.948], [3.185, 6.779, 16.634], [1.609, 10.235, 14.471], [1.627, 1.932, 16.429], [7.196, 0.306, 14.639], [9.734, 0.269, 18.555], [0.386, 1.938, 14.8], [0.578, 1.75, 18.451], [4.799, 5.143, 17.331]]}, "structure_after_r2SCAN": {"cell_angstrom": [10.5, 10.5, 30.0], "elements": "Si Si Si O Si O Si O O O O Si Si Si Si O O Si O Si Si O O Si O Si O O Si O O Si O Si O Si Si O Si Si Si O O O O O O O O Si O O O O Si O O O O O O O O O O O O O O O O O O Hf Hf O O O O O O O O O Hf O O O O O O O O Hf O O O Hf O Hf O O Hf O Hf Hf Hf O O O Hf O O Hf Hf O O Hf O O Hf Hf O O O Hf Hf O O Hf Hf O Hf O O O O Hf Hf O O Hf O O Po O O O O O O Po O Po In O O Po O Po O O O O Po In O", "tags": "10111100011101110101110110100110100001000111000001010100100100000101011121111211211122212221211122121122112222222211222211212111121121211212122111111111111111111111111", "positions_angstrom": [[4.528, 6.202, 10.714], [4.583, 10.281, 6.395], [4.486, 6.829, 13.811], [0.787, 2.227, 11.062], [0.757, 9.157, 11.7], [8.169, 3.909, 10.399], [7.96, 3.932, 8.781], [3.571, 0.845, 5.637], [2.392, 4.998, 7.899], [0.582, 5.756, 15.073], [5.713, 6.974, 9.901], [9.016, 7.539, 12.361], [2.43, 1.911, 6.154], [2.341, 1.818, 11.375], [4.883, 3.124, 10.68], [2.912, 0.854, 10.169], [4.439, 0.126, 7.998], [10.368, 4.406, 15.664], [9.932, 1.533, 7.653], [7.61, 3.231, 11.801], [9.91, 1.366, 11.305], [4.326, 6.634, 12.224], [4.771, 2.489, 9.176], [2.76, 10.135, 13.35], [5.768, 7.881, 13.904], [3.667, 1.329, 8.8], [5.084, 4.698, 10.623], [2.744, 3.464, 5.726], [8.448, 7.494, 6.952], [8.771, 6.422, 13.412], [2.4, 1.156, 12.859], [3.612, 7.319, 6.682], [9.593, 4.036, 21.024], [7.721, 10.218, 6.214], [0.664, 5.128, 6.033], [2.115, 6.365, 8.731], [6.062, 6.389, 8.421], [8.786, 2.116, 12.195], [2.249, 4.91, 6.274], [8.604, 1.15, 8.507], [9.87, 1.815, 6.05], [3.436, 3.002, 11.433], [0.452, 8.754, 10.174], [9.074, 7.049, 10.797], [9.361, 3.34, 5.712], [0.924, 1.578, 5.585], [7.606, 2.42, 8.322], [9.434, 7.773, 8.23], [8.337, 8.736, 5.912], [10.106, 7.459, 9.636], [4.711, 6.505, 7.56], [6.188, 2.451, 11.387], [7.852, 10.403, 7.826], [-0.039, 0.032, 12.062], [9.651, 4.77, 6.456], [9.295, 4.494, 8.028], [0.652, 6.276, 9.365], [6.132, 10.405, 5.868], [3.072, 6.178, 5.626], [8.064, 8.835, 12.406], [4.128, 8.732, 6.096], [7.008, 7.414, 7.646], [8.808, 6.131, 6.122], [6.715, 4.896, 8.41], [2.352, 7.602, 7.692], [2.338, 9.24, 12.027], [8.712, 0.802, 5.47], [3.118, 6.427, 9.988], [2.51, 1.845, 7.781], [9.12, 0.866, 9.99], [5.708, 9.236, 17.794], [8.772, 4.753, 15.93], [8.364, 0.498, 24.63], [2.87, 5.902, 20.58], [8.415, 9.056, 20.413], [5.099, 5.584, 14.638], [7.868, 7.759, 18.563], [8.334, 2.248, 22.676], [7.503, 7.209, 15.993], [6.755, 5.361, 18.49], [0.68, 7.484, 24.704], [1.723, 7.525, 20.573], [1.749, 2.416, 18.714], [4.129, 2.241, 19.052], [4.489, 3.986, 23.16], [8.368, 7.49, 24.64], [8.332, 9.237, 22.684], [6.658, 1.893, 19.379], [5.609, 2.239, 22.864], [3.119, 0.49, 24.642], [8.337, 5.748, 22.675], [4.179, 0.491, 20.946], [0.364, 5.742, 22.875], [2.768, 2.219, 20.619], [7.295, 4.139, 13.034], [2.092, 5.528, 18.676], [3.12, 7.481, 24.63], [7.078, 5.739, 24.257], [4.416, 7.162, 17.45], [9.744, 3.994, 23.162], [6.484, -0.921, 20.087], [4.24, 10.078, 13.918], [7.073, 2.244, 24.256], [3.085, 5.719, 22.682], [8.328, 5.759, 20.61], [2.652, 9.225, 20.644], [9.744, 7.489, 23.173], [3.079, 9.243, 22.686], [3.08, 2.23, 22.677], [3.118, 3.977, 24.636], [9.745, 0.491, 23.169], [0.678, 0.492, 24.699], [0.675, 3.992, 24.694], [7.076, 9.241, 24.264], [5.721, 7.536, 19.34], [9.486, 7.456, 21.067], [0.357, 2.241, 22.878], [1.829, 9.237, 24.274], [5.929, 7.487, 24.688], [0.358, 9.239, 22.89], [8.307, 2.348, 20.542], [5.482, 3.928, 19.423], [5.924, 3.99, 24.686], [10.555, 3.032, 14.792], [8.365, 3.998, 24.627], [0.417, 4.103, 19.136], [5.298, 0.402, 19.167], [7.073, 4.065, 20.686], [9.639, 2.484, 19.04], [1.828, 5.733, 24.267], [0.996, 7.734, 14.923], [9.204, 0.757, 16.516], [4.488, 0.491, 23.166], [4.626, 5.777, 19.639], [5.926, 0.496, 24.689], [9.081, 0.479, 21.005], [1.55, 0.474, 20.414], [4.496, 7.485, 23.164], [8.198, 6.043, 17.448], [5.604, 9.24, 22.88], [6.926, 7.155, 20.823], [1.828, 2.237, 24.265], [5.61, 5.736, 22.866], [4.282, 3.753, 21.055], [3.864, 9.138, 16.797], [10.617, 8.03, 12.725], [9.545, 5.58, 18.888], [4.255, 7.814, 20.902], [1.918, 7.734, 16.743], [9.909, 8.704, 15.71], [3.348, -0.929, 18.733], [3.15, 2.391, 17.135], [3.06, 7.276, 14.424], [6.334, 9.688, 13.218], [7.189, 5.673, 14.396], [0.637, 4.122, 17.06], [1.749, 4.065, 20.707], [8.158, 9.243, 16.7], [4.459, 0.818, 17.08], [2.968, 5.804, 16.853], [1.677, 9.696, 14.48], [1.352, 0.841, 16.679], [7.195, -0.333, 14.904], [9.423, -0.825, 18.69], [0.04, 0.985, 15.12], [0.226, 0.737, 18.592], [4.346, 4.145, 17.468]]}, "run_times": ["melt and quench of 2 cells with the learned potential PET-MAD, 64 runs (167 atoms): 2,156 to 4,934 s each on 4 vCPUs (AMD EPYC, Intel Xeon).", "r²SCAN relaxation, 125 runs (167 atoms): 555 to 2,486 s each on 16 vCPUs (AMD EPYC, Intel Xeon).", "HSE06 single point, 4 runs (167 atoms): 668 to 1,699 s each on 16 vCPUs (AMD EPYC, Intel Xeon)."]}